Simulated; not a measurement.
{"formula": "BaSeCl", "space_group": "Immm", "property": "refractive index and optical absorption", "method": {"name": "r²SCAN+rVV10 by independent particles, moved to HSE06's gap, without excitons, local fields, phonons or spin–orbit coupling", "program": "dft", "known_error": "In our tests on 54 crystals with direct gaps over 1.2 eV, it missed the refractive index measured below the gap by 3% on average, while Abbe numbers were about a quarter too high, and absorption near the edge was often only half the measured."}, "notes": ["Local fields, which are strong in a molecule or a molecular ion, would lower the index most along its bonds, and can halve the birefringence.", "The onsets share the error of HSE06's gap. In our tests on 150 semiconductors to which it gave 1 to 4 eV, HSE06 missed the measured gap by 0.3 eV on average, and was up to about 1 eV too narrow in ionic ones.", "Coordinates of k are in the reciprocal axes of the conventional cell.", "The remaining notes are on the crystal's structure and ground state.", "The gap in r²SCAN+rVV10 is typically 20 to 30% too narrow, by our tests."], "caution": "Some of these results are doubtful; see the notes after them.", "values": {"refractive_index_at_long_wavelengths": 1.97, "electronic_permittivity": 3.9, "refractive_index_at_589_nm": 2.04, "refractive_index_at_589_nm_by_polarisation": {"along a": 1.97, "along b": 2.2, "along c": 1.95}, "birefringence_at_long_wavelengths": 0.204, "birefringence_at_589_nm": 0.249, "abbe_number": null, "onset_of_direct_absorption_at_1_per_μm_eV": 4.43, "onset_above_band_gap_eV": 2.27, "onset_of_direct_absorption_at_10_per_μm_eV": 4.59, "direct_absorption_at_589_nm_per_μm": 0, "efficiency_of_an_ideal_solar_cell_0.5_μm_thick_by_direct_absorption_percent": 0.5}, "structure": {"cell": {"a": 4.596, "b": 5.783, "c": 15.043}, "sites": [["Ba", "4i", 0, 0, 0.3599], ["Se", "4g", 0, 0.2919, 0], ["Cl", "4j", 0.5, 0, 0.2197]], "relaxed_in": "r²SCAN+rVV10", "starting_structure": "a calculated one from the Alexandria database"}, "ground_state": {"method": "r²SCAN+rVV10", "program": "dft", "energy_above_hull_meV_per_atom": 26, "magnetic_order": "none"}, "notes_on_the_results": {"notes": ["Every transition is moved up by 0.69 eV, which makes the least direct gap 2.60 eV, as in HSE06. The band gap in HSE06 is 2.16 eV, and without phonons nothing is absorbed between the two.", "The transition across r²SCAN+rVV10's least direct gap, at a point near k = (0, 0.5, 0), is weak: its Kane energy 2|p|²/m is 0.02 eV, as a mean over polarisations (0.05 along a, 0.00 along b and 0.00 along c). The first transition at that point whose mean Kane energy is 1 eV or more lies 2.02 eV higher.", "Direct absorption that is under 1 per μm, but can still matter in a thick piece, begins at the least direct gap of 2.60 eV.", "Some polarisation reaches 1 per μm at 4.40 eV, and at 4.94 eV all of them do, a spread of 0.54 eV. By axis, it is first reached at 4.94 eV along a, 4.40 eV along b and 4.79 eV along c.", "Up to 10 eV, the mean ε₂, smoothed by 0.1 eV, has peaks of 5.1 at 4.7 eV, 6.0 at 5.7 eV and 7.2 at 8.7 eV.", "The mean index rises by 0.0536 from 656 to 486 nm, for an Abbe number of 19.4, which doesn't count, since the crystal absorbs at or near those wavelengths.", "Sunlight (AM1.5G) offers 11.3 mA/cm² above the band gap of 2.16 eV, of which a film 500 nm thick on a mirror, with no reflection at its front, absorbs 0.3 by direct transitions. With only the radiative loss of a perfect absorber with that gap, a film's efficiency would be 0.5%. With so indirect a gap a real film also absorbs with a phonon's help, as silicon does, and could be far more efficient.", "Spin–orbit coupling, which is left out, narrows the band gap by 0.09 eV, and may move the onsets by as much."]}, "run_times": {"this_property": ["HSE06 single point with band energies (6 atoms, 72 k-points, bands at 2 k-points): 17 s on 16 vCPUs (AMD EPYC).", "r²SCAN+rVV10 single point with independent-particle optics (6 atoms, 80 k-points, 40-point k-mesh for the optics, 78 bands, k·p interpolation between the k-points): 41 s on 4 vCPUs (AMD EPYC).", "r²SCAN+rVV10 single point with independent-particle optics (6 atoms, 80 k-points, 1 k-point for the optics, 23 empty bands): 18 s on 4 vCPUs (AMD EPYC).", "Together these used 8.5 vCPU-minutes."]}}